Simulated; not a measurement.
{"formula": "LaMg2Al9", "space_group": "R-3m", "property": "orbital make-up of the electronic states", "method": {"name": "r²SCAN, with Löwdin's projections of the states", "program": "our DFT code", "known_error": "In our tests on 61 crystals, our DFT code and VASP agreed within 0.05 eV on a centre and 1 point on a share nine times in ten, but another choice of orbitals often changes a share by 10 to 60% of itself, and typically moves a centre by 0.1 eV, or by 0.3 for an early metal's d and 0.7 for a metal's p."}, "notes": ["Our DFT code projects the states on free atoms' orbitals, made orthogonal by Löwdin's method, and our own script averages over energy, so counts and shares are approximate.", "A shell's centre is the mean energy of the middle 80% of its filled states, over all its element's atoms, and its marks are the means around their 10% and 90% points. Its count includes its share of the bonds, so a formally empty shell has one too.", "Energies are from the Fermi level, and states are counted down to −12 eV, or −17 for La 5d and Al 3p. A shell may have gaps between its marks, so its centre is a mean and needn't be a level. Weight in a distant band can pull a mark far out, and the centre too.", "Densities of states are of both spins, and are converged to about 5%, except beside narrow peaks and in dips. Those at the Fermi level are averaged over about 0.1 eV, so beside a steep edge they take in its tail.", "The rest of the states lies in shells that aren't named, such as most elements' outer s, or in no orbital, as between the atoms. Most metals' empty p shells aren't projected on, so their neighbours' counts and shares take in part of that weight.", "The d shell of La is wide enough to take in part of the neighbours' states, so its weight in the filled states and at the Fermi level can be too high.", "The f shell of La is empty in the free atom, so its count is mixed in from other states, and its weight in the filled states and at the Fermi level depends much on the projection."], "values": {"filled_shells": {"La 5d": {"electrons_per_atom": 2.5, "centre_eV": -2.23, "lower_mark_eV": -6.3, "upper_mark_eV": -0.3}, "La 4f": {"electrons_per_atom": 0.2, "centre_eV": -1.39, "lower_mark_eV": -4.3, "upper_mark_eV": -0.1}, "Al 3p": {"electrons_per_atom": 2.3, "centre_eV": -3.74, "lower_mark_eV": -8.0, "upper_mark_eV": -0.7}}, "states_at_the_fermi_level_per_eV_per_atom": 0.46, "mean_states_per_eV_per_atom_in_ranges_from_the_fermi_level": {"−1.5 to 0 eV": 0.42, "−0.3 to 0 eV": 0.42, "0 to 0.3 eV": 0.39, "0 to 1.5 eV": 0.44}, "shares_at_the_fermi_level_percent": {"Al 3p": 52, "La 5d": 16, "La 4f": 2, "the rest": 29}, "states_at_the_fermi_level_per_eV_per_atom_of_its_element": {"La 5d": 0.9, "La 4f": 0.14, "Al 3p": 0.32}}, "structure": {"cell": {"a": 5.53, "c": 26.062}, "sites": [["La", "3a", 0, 0, 0], ["Mg", "6c", 0, 0, 0.1443], ["Al", "3b", 0, 0, 0.5], ["Al", "6c", 0, 0, 0.3349], ["Al", "18h", 0.1644, 0.8356, 0.2487]], "relaxed_in": "r²SCAN", "starting_structure": "a calculated one from the Alexandria database"}, "ground_state": {"method": "r²SCAN", "program": "our DFT code", "energy_above_hull_meV_per_atom": 22, "magnetic_order": "none"}, "notes_on_the_results": {"notes": ["Within 1.5 eV of the Fermi level the density of states, per eV and atom and averaged over about 0.1 eV, is highest (0.59) at the upper end of that range. Within 1.5 eV of the Fermi level it is lowest (0.25) at the lower end of that range."]}, "run_times": {"this_property": ["Our DFT code, r²SCAN single point with density of states (12 atoms, 8×8×8 k-mesh, 14×14×14 k-mesh for the density of states): 17 s on 16 vCPUs (AMD EPYC)."]}}